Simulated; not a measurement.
{"formula": "TaV", "space_group": "Cmcm", "property": "plasma frequency and Fermi velocity", "method": {"name": "r²SCAN", "program": "The DFT code and BoltzTraP2 26.3.1", "known_error": "In our tests on 28 metals, its plasma frequencies missed the measured ones by 13% in the median and were mostly too high, most of all in the magnets Fe and FeSn, at 1.7 and 2.6 times the measured."}, "notes": ["BoltzTraP2 interpolated the bands from 1328 irreducible k-points. The sums over the Fermi surface are at 300 K, without spin–orbit coupling. The plasma frequency is Drude's, unscreened. All electrons are taken to have one mean free path λ, which isn't calculated. Correlations that make electrons heavier are left out."], "values": {"plasma_frequency_eV": 2.93, "rms_fermi_velocity_1e5_m_per_s": 2.77, "resistivity_times_mean_free_path_1e-16_ohm_m2": 17.5, "lowest_plasma_frequency_eV": 2.39, "highest_plasma_frequency_eV": 3.39, "resistivity_times_mean_free_path_along_best_axis_1e-16_ohm_m2": 14.1, "resistivity_times_mean_free_path_along_worst_axis_1e-16_ohm_m2": 26.5}, "structure": {"cell": {"a": 5.114, "b": 9.035, "c": 8.226}, "sites": [["Ta", "4c", 0, 0.1732, 0.25], ["Ta", "8f", 0, 0.3348, 0.5617], ["V", "4a", 0, 0, 0], ["V", "8g", 0.2486, 0.4181, 0.25]], "relaxed_in": "r²SCAN", "starting_structure": "a calculated one from the Open Quantum Materials Database"}, "ground_state": {"method": "r²SCAN", "program": "dft", "energy_above_hull_meV_per_atom": 40, "magnetic_order": "none"}, "notes_on_the_results": {"notes": ["The plasma frequency is 3.39 eV along b, 2.91 along a and 2.39 along c, with a root mean square of 2.93. On their own k-mesh, these sums have 0.68 states per eV and atom at the Fermi level.", "The resistivity times λ is 14.1 × 10⁻¹⁶ Ω m² along b, 15.9 along a and 26.5 along c, with a harmonic mean of 17.5.", "The remaining notes are on the crystal's structure and ground state.", "Another structure of this formula, one from OQMD in space group P6_3/mmc, lies 17 meV per atom below the crystal."]}, "run_times": {"this_property": ["r²SCAN single point with band energies, 8 runs (12 atoms, 256 k-points): from 12 s (bands at 496 k-points) to 35 s (bands at 200 k-points) on 16 vCPUs, summing to 3.0 min.", "BoltzTraP2, band interpolation and Boltzmann transport, 4 runs (12 atoms): from 3 s (9 bands, 90 irreducible k-points) to 11 s (10 bands, 1,328 irreducible k-points) on 4 vCPUs (Intel Xeon), summing to 22 s.", "Together these used 50 vCPU-minutes."]}}